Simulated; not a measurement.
{"step": "CCC* → C2* + C*", "face": "Ru(10-11)", "about": "Part of a network of reactions for the thermal atomic layer deposition of Ru on itself. The slab was cut from the crystal at rev-vdW-DF2's lattice (a = 2.711, c = 4.276 Å), and is 6.5 Å thick, with its lowest 50% of atoms held. In rev-vdW-DF2 its surface energy is 10% above that of the lowest face that was tried, (0001). In rev-vdW-DF2's tests of this slab with Cl, CO and an adatom, a finer k-mesh than the energies' moved an energy of adsorption by up to 0.02 eV (1.0%), a wider cell (where the site was the same) by 0.008 eV (0.4%), and more held layers by 0.09 eV (4.8%), where the percentages are of those energies' mean size.", "method": "Plane-wave PAW DFT in our DFT code. rev-vdW-DF2 made the structures and vibrations, from starts that learned potentials proposed, and r²SCAN+rVV10, optB88-vdW and RPBE are single points on those structures. optB88-vdW is close kin to rev-vdW-DF2, so their agreement shows little, and RPBE has no dispersion, so it binds large fragments too weakly. A star marks what is adsorbed. Each fragment is alone in its cell on a clean face, where a film that grows is crowded and rough. Energies are electronic, with no zero-point energy unless they say so. The slab is Ru56, with its lowest 28 atoms held, in a cell of 0.93 nm² by 20 Å, with a dipole correction. Its k-mesh is 2×2 shifted for structures and 3×3 for energies, which are extrapolated from a Gaussian smearing of 0.2 eV. Each energy had a search for lower electronic states. rev-vdW-DF2's also tested for a magnet, and the other methods have spin only where it found one. Wavenumbers are with the slab held still, so by the reduced mass the stretch of a bond to one of its atoms is too low, by up to about half where that atom is much the lighter. Reactants and products are each at their lowest found, and apart, from runs that aren't among those timed here. Atoms count as bonded within 1.22 times the sum of their covalent radii plus 0.1 Å, and hollows of different stacking aren't told apart.", "search": "The learned potential PET-MAD began 18 scans and 40 guesses with the bonds half made, and refined the lowest, which it also tried at 24 other places. Another learned potential climbed from 32 copies of the lowest tops. DFT tried 3 of the lowest paths, and a lower one may exist. Moves between sites and conformers are taken to be faster than the step. One calculator jumped between all these structures, which is the likely cause of any warning on its trajectory's energy.", "known_errors": ["Against 15 barriers of small molecules on Ru, Rh, Ir and NiAl, derived from measurements (three are those of functionals that match molecular beams, one of them RPBE), the mean absolute error was 0.41 eV (46% of the mean size) in rev-vdW-DF2, 0.50 (55%) in r²SCAN+rVV10, 0.35 (39%) in optB88-vdW and 0.16 (18%) in RPBE. On average rev-vdW-DF2 put the 7 from the gas 0.56 eV (77%) too low, the 5 splittings on the surface 0.29 eV (31%) too low and the 3 recombinations 0.28 eV (22%) too high. In rev-vdW-DF2, 29 differences between them of over 0.2 eV (0.87 on average) were 58% off, and 86% had the right sign. So rev-vdW-DF2 missed our pass mark (0.2 eV and 25%, with differences under 50% off and 85% right in sign). RPBE met it. Trends between faces are barely tested. No measured case had a halogen, a precursor or a large ligand, or was on Mo or a silicide.", "No measured case had B, Si, P, a bare cluster or a C–C scission, and the error in an energy of formation grows with each atom.", "A random 162 steps were searched again on PET-MAD alone, about three times as hard and from another seed. In rev-vdW-DF2 its top was over 0.1 eV lower (about 14% of a typical barrier) in 24, and that much higher in 11. Only 10 of the lower ones were converged saddles that lead to the products, and those were at most 0.5 eV lower.", "As a test of the program alone, VASP made r²SCAN+rVV10 single points on the same structures for 1099 steps of smaller fragments without spin. Its barriers differed from our DFT code's by a mean 0.004 eV (0.6% of their mean size), and by at most 0.03."], "outcome": "The top is a saddle that was converged on DFT's forces, with a negative curvature along its mode. DFT relaxations from its two sides gave the structures before and after it. Those could stop at 0.05 eV/Å, so either may be a shelf and no true minimum.", "top_above_the_reactants_eV": {"rev-vdW-DF2": 0.85, "r²SCAN+rVV10": 0.84, "optB88-vdW": 0.87, "RPBE": 0.87, "range": "0.03 eV, 3% of their mean size (0.03 eV without RPBE)"}, "reaction_energy_eV": {"rev-vdW-DF2": -0.66, "r²SCAN+rVV10": -0.84, "optB88-vdW": -0.59, "RPBE": -0.59, "range": "0.25 eV, 37% of their mean size (0.25 eV without RPBE)", "signs": "agree"}, "rates": {"about": "By transition-state theory, at kT/h over the highest in free energy of the top and the two sides, with no tunnelling, diffusion or count of equivalent paths. Where two fragments meet, a constant is per site, and is to be multiplied by both coverages. The adsorbate's atoms vibrate harmonically on a rigid slab, with imaginary modes and those under 50 cm⁻¹ raised to that, which understates the entropy of what is loosely bound.", "°C": [200, 300, 400], "forward": {"rev-vdW-DF2_zero_point_change_to_the_top_eV": -0.06, "rev-vdW-DF2_prefactor_over_the_top_at_300_°C_per_s": "1.1e+13", "log10_rate_constant_per_s": {"rev-vdW-DF2": [4.5, 6.1, 7.1], "r²SCAN+rVV10": [4.6, 6.1, 7.2], "optB88-vdW": [4.3, 5.9, 7.0], "RPBE": [4.4, 5.9, 7.0], "range": [0.3, 0.2, 0.2], "range_without_RPBE": [0.3, 0.2, 0.2]}}, "backward": {"rev-vdW-DF2_zero_point_change_to_the_top_eV": -0.03, "rev-vdW-DF2_prefactor_over_the_top_at_300_°C_per_s": "1.0e+13", "log10_rate_constant_per_s": {"rev-vdW-DF2": [-2.8, 0.0, 2.0], "r²SCAN+rVV10": [-4.6, -1.5, 0.7], "optB88-vdW": [-2.3, 0.5, 2.4], "RPBE": [-2.2, 0.5, 2.4], "range": [2.4, 2.0, 1.7], "range_without_RPBE": [2.3, 2.0, 1.7]}}}, "in_rev-vdW-DF2": {"apart": {"CCC*": "C to 4 Ru (×2); C to 2 Ru", "C*": "C to 5 Ru", "C2*": "C to 4 Ru; C to 3 Ru"}, "along_the_path": {"before": {"eV_against_the_top_on_the_structures_mesh": -0.86, "parting_C2–C3_Å": 1.41, "bonded": "C to 4 Ru (×2); C to 2 Ru"}, "top": {"eV_against_the_top_on_the_structures_mesh": 0.0, "parting_C2–C3_Å": 2.01, "bonded": "C to 4 Ru; C to 2 Ru; C to 5 Ru"}, "after": {"eV_against_the_top_on_the_structures_mesh": -0.98, "parting_C2–C3_Å": 3.32, "bonded": "C to 4 Ru; C to 3 Ru; C to 5 Ru"}}, "at_the_top": {"bonds_to_the_slab_Å": {"C1–Ru(s)": [2.07, 2.1, 2.25, 2.33], "C2–Ru(s)": [2.14, 2.15], "C3–Ru(s)": [2.02, 2.03, 2.04, 2.08, 2.54]}, "own_bonds_Å": {"C1–C2": 1.37}, "bader_charge_e": -1.39, "bader_charges_e": {"C1": -0.52, "C2": -0.27, "C3": -0.6}, "work_function_eV": {"clean": 5.2, "with_it": 5.5}, "d_band_centre_of_the_bonded_atoms_when_clean_eV": -1.44, "largest_move_of_a_slab_atom_Å": 0.13, "wavenumbers_cm-1": "311i 270 336 342 358 388 470 509 1250", "structure_Å": "C1 0.00 0.00 0.95; C2 0.13 -1.21 1.57; C3 -0.01 -2.95 0.56; Ru(s) 1.27 1.19 -0.22; Ru(s) 1.34 -1.54 -0.17; Ru(s) -1.40 1.23 0.05; Ru(s) -1.40 -1.54 0.09; Ru(s) -0.27 -2.89 -1.96; Ru(s) 1.31 -4.27 -0.23; Ru(s) -1.41 -4.32 0.06"}}, "run_times": ["a search for a fragment's poses with the learned potential PET-MAD (59 atoms): 229 s on 16 vCPUs (Intel Xeon).", "a search for a step's saddles with the learned potential PET-MAD (59 atoms): 322 s on 16 vCPUs (Intel Xeon).", "rev-vdW-DF2 search for a saddle and its ends in our DFT code, with the learned potential PET-MAD choosing the steps, 2 runs (59 atoms): 341 to 772 s each on 16 vCPUs (AMD EPYC, Intel Xeon).", "rev-vdW-DF2 relaxation of a slab in our DFT code (56 atoms): 27 s on 16 vCPUs (AMD EPYC).", "rev-vdW-DF2 single point on a slab in our DFT code, with a search for lower electronic states, 3 runs (56 to 59 atoms): 19 to 472 s each on 16 vCPUs (AMD EPYC, Intel Xeon).", "r²SCAN+rVV10 single point on a slab in our DFT code, with a search for lower electronic states, 2 runs (56 to 59 atoms): 122 to 383 s each on 16 vCPUs (AMD EPYC, Intel Xeon).", "optB88-vdW single point on a slab in our DFT code, with a search for lower electronic states, 2 runs (56 to 59 atoms): 26 to 77 s each on 16 vCPUs (AMD EPYC, Intel Xeon).", "RPBE single point on a slab in our DFT code, with a search for lower electronic states, 2 runs (56 to 59 atoms): 19 to 28 s each on 16 vCPUs (AMD EPYC).", "searches for saddles and their ends with a learned potential, and not DFT (59 atoms): 20 s on one shared H100.", "rev-vdW-DF2 force constants of an adsorbate by finite differences in our DFT code (59 atoms): 208 s on 16 vCPUs (AMD EPYC)."]}